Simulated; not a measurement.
{"formula": "La4Rh12B3As", "space_group": "Im-3m", "property": "Bader charges", "method": {"name": "r²SCAN, with Bader's analysis of the density", "program": "our DFT code", "known_error": "In our tests on over 100 crystals, our DFT code's and VASP's mean charges of an element differed by 0.01 e in the median, and by about 0.3 e at most, in perchlorates, where our DFT code's match a calculation with all the electrons."}, "notes": ["Sites are numbered by element in the order of the structure's list, and are given only where an element's atoms differ by 0.05 e or more.", "A Bader charge is not an oxidation state: in a salt it's usually smaller, and in an alloy it also counts how the atoms share the space.", "Our own script averages the atoms' charges, and gives any maximum of the density on a bond between two like atoms of a non-metal or metalloid to those atoms.", "Electrons between the atoms, as in an electride, count as an atom's unless the density has a maximum there."], "structure": {"cell": {"a": 8.69}, "sites": [["La", "8c", 0.25, 0.25, 0.25], ["Rh", "12d", 0.25, 0, 0.5], ["Rh", "12e", 0.269, 0, 0], ["B", "6b", 0, 0.5, 0.5], ["As", "2a", 0, 0, 0]], "relaxed_in": "r²SCAN", "starting_structure": "a calculated one from the Alexandria database"}, "values": {"mean_charges_e": {"La": 1.54, "Rh": -0.49, "B": -0.03, "As": -0.16}, "charges_of_unlike_sites_e": {"Rh1": -0.43, "Rh2": -0.55}, "mean_basin_volumes_Å3": {"La": 18.9, "Rh": 18.2, "B": 6.8, "As": 14.1}}, "ground_state": {"method": "r²SCAN", "program": "our DFT code", "energy_above_hull_meV_per_atom": 51, "magnetic_order": "none"}, "run_times": {"this_property": ["Our DFT code, r²SCAN single point with Bader charges (20 atoms, 7×7×7 k-mesh): 73 s on 4 vCPUs (Intel Xeon)."]}}